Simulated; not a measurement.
{"formula": "In6MoO12", "space_group": "R-3", "property": "relaxed structure and formation energy", "method": {"name": "r²SCAN", "program": "dft", "known_error": "On oxides and halides in our tests, it missed measured formation enthalpies by 0.07 eV per atom and volumes by 1% on average. Its competing phases and elements may have used any of our builds. Put on one zero, their energies agreed within 0.13 meV per atom in nine of ten, but about one magnetic run in fifty ended in another state."}, "notes": ["A learned potential took the relaxation's first steps, and DFT finished it. No distortion of lower symmetry was looked for, except any that an order of spins or orbitals brings, so the crystal may be unstable against one.", "The hull is built from a list of measured and predicted phases of these elements, in the same method. Most of those were relaxed by a learned potential and then loosely by DFT, which in a few left the potential's cell as it was.", "In our tests the cohesive energies of 22 transition metals missed by 0.4 eV per atom on average, and a compound carries its elements' errors in proportion.", "A label such as O1 counts that element's sites, in the structure's order.", "The formation energy is relative to tetragonal In, bcc Mo and O₂ molecules.", "Our list of phases has no other structure of this formula, so none was compared.", "The gap in r²SCAN is typically 20 to 30% too narrow, by our tests."], "values": {"formation_energy_eV_per_atom": -1.877, "energy_above_hull_meV_per_atom": 32, "cohesive_energy_eV_per_atom": 4.72, "band_gap_eV": 2.72, "gap_is_direct": false, "least_direct_gap_eV": 2.77, "density_g_per_cm3": 6.94, "volume_Å3_per_atom": 12.29, "magnetic_order": "none", "dimensions_of_bonding": 3, "is_polar": false, "nearest_neighbours_Å": {"Mo–O": 1.92, "In–O": 2.07}, "neighbours": {"In": "7 O (6 at 2.07 to 2.29 and 1 at 2.81 Å)", "Mo": "6 O at 1.92 Å [MoO₆ octahedron]", "O1": "1 Mo at 1.92 Å and 3 In (1 at 2.21, 1 at 2.29 and 1 at 2.81 Å)", "O2": "4 In at 2.07 to 2.25 Å"}, "shortest_distances_of_other_pairs_Å": {"In–In": 3.34, "In–Mo": 3.55}, "lowest_mixture_of_other_formulas": [{"formula": "In2O3", "space_group": "Ia-3", "share_of_atoms": 0.702, "formation_energy_eV_per_atom": -1.851, "structure_is_from": "the Materials Project"}, {"formula": "In2Mo3O12", "space_group": "P2_1/c", "share_of_atoms": 0.298, "formation_energy_eV_per_atom": -2.044, "structure_is_from": "the Materials Project"}], "energy_above_that_mixture_meV_per_atom": 32}, "structure": {"cell": {"a": 9.508, "c": 8.951}, "sites": [["In", "18f", 0.0336, 0.2497, 0.6445], ["Mo", "3a", 0, 0, 0], ["O", "18f", 0.0172, 0.1768, 0.8814], ["O", "18f", 0.0195, 0.2187, 0.3946]], "relaxed_in": "r²SCAN", "before_relaxation": {"source": "a calculated one from the Alexandria database", "space_group": "R-3", "cell": {"a": 9.652, "c": 9.081}, "sites": [["In", "18f", 0.0327, 0.2488, 0.6439], ["Mo", "3a", 0, 0, 0], ["O", "18f", 0.0152, 0.1761, 0.8811], ["O", "18f", 0.019, 0.2188, 0.3948]]}}, "notes_on_the_results": {"notes": ["Through its 7 O, In shares edges with 8 In and 1 Mo, and corners with 2 In and 1 Mo. Through its 6 O, Mo shares edges with 6 In, and corners with 6 In.", "The relaxed crystal is itself among the listed phases, one built by analogy.", "No moments survive from a start with parallel spins.", "The band gap is indirect, from the zone-boundary point k = (0, 1, 0.5) to the zone-boundary point k = (0.5, 0.5, 0). The least direct gap lies at the zone-boundary point k = (0, 1, 0.5). Here k is in the reciprocal axes of the conventional cell."]}, "run_times": {"relaxation_and_ground_state": ["The learned potential PET-MAD, first guess at the structure, which DFT may not use (19 atoms): 11 s on 4 vCPUs (Intel Xeon).", "r²SCAN single point, 2 runs (19 atoms): 15 s (160 k-points) and 17 s (54 k-points, spin-polarised) on 4 vCPUs (Intel Xeon).", "r²SCAN relaxation (19 atoms, 54 k-points, 5 steps): 12 s on 16 vCPUs (AMD EPYC).", "r²SCAN single point with band energies (19 atoms, 54 k-points, bands at 62 k-points): 6 s on 16 vCPUs (AMD EPYC).", "r²SCAN single point with band energies (19 atoms, 54 k-points, bands at 28 k-points): 12 s on 4 vCPUs (AMD EPYC).", "Together these used 8.5 vCPU-minutes."]}}